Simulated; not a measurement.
{"formula": "SbP5O14", "space_group": "Pnma", "property": "point defect", "of": {"defect": "Al on Sb's site"}, "method": {"name": "r²SCAN supercell at one k-point, searched from several starting structures in PBEsol, corrected for its size, and set against HSE06's band edges", "program": "VASP 6.6.1, with our DFT code for the band edges and the permittivity, and pydefect 0.10.1 for the correction"}, "notes": ["Charges from +4 to −2 were calculated, in a supercell of 80 atoms whose images lie 8.7 Å apart. There, at one mean-value k-point, away from Γ, VASP relaxed 19 defect structures with PBEsol, and then, with r²SCAN, the best at each charge that the defect held. A relaxation stops, often at its first step in the second functional, once it is predicted to gain under 4 meV more in the first or 8 meV in the second, and that gain is counted. One that runs out of steps may have up to 50 meV left. The size correction (after Kumagai and Oba) uses a static permittivity of 11 to 21 by axis.", "The band edges are HSE06's, by our DFT code, 6.3 eV apart. Aligned by the mean electrostatic potential, HSE06's valence-band top lies 0.61 eV below r²SCAN's, and its conduction-band bottom 0.30 eV above r²SCAN's, whose gap is 5.41 eV with the supercell's settings. These values leave out spin–orbit coupling, which narrows the ground state's gap by 0.14 eV. Unless it is said below, a deep level stays put while those edges move, so its depth changes by that edge's shift.", "Only the nearest neighbours are listed, so longer bonds may be left out.", "The remaining notes are on the crystal's structure and ground state.", "The gap in r²SCAN is typically 20 to 30% too narrow, by our tests.", "With spin–orbit coupling a gap in r²SCAN is usually too narrow, so it needn't be nearer the real one than the gap without."], "caution": "Some of these results are doubtful; see the notes after them.", "values": {"stable_charges": null, "transition_levels": null, "formation_energy_with_fermi_level_at_valence_band_top_eV": null, "formation_energy_with_fermi_level_in_mid_gap_eV": null}, "structure": {"cell": {"a": 8.739, "b": 12.884, "c": 9.117}, "sites": [["Sb", "4c", 0.0207, 0.25, 0.083], ["P", "4c", 0.435, 0.25, 0.0056], ["P", "8d", 0.0029, 0.582, 0.2999], ["P", "8d", 0.248, 0.5652, 0.7721], ["O", "4c", 0.2768, 0.25, 0.9492], ["O", "4c", 0.4707, 0.25, 0.165], ["O", "8d", 0.0059, 0.6305, 0.156], ["O", "8d", 0.0296, 0.1536, 0.5641], ["O", "8d", 0.1248, 0.5026, 0.6755], ["O", "8d", 0.1511, 0.1161, 0.1617], ["O", "8d", 0.1559, 0.526, 0.3491], ["O", "8d", 0.1737, 0.6259, 0.8893]], "relaxed_in": "r²SCAN", "starting_structure": "a guess, made by putting other elements into another crystal's structure, and relaxing or resizing it with learned potentials"}, "ground_state": {"method": "r²SCAN", "program": "our DFT code", "energy_above_hull_meV_per_atom": 0, "magnetic_order": "none"}, "notes_on_the_results": {"notes": ["The defect's levels aren't settled, since at a charge of +3, +2, −1 and −2 the whole cell rearranged. Started from the same rearrangement, the perfect supercell gains nothing that matters in PBEsol, so the rearrangement is the defect's own, and reaches too far for this cell.", "The study goes on without counting those runs of the defect, so none of the numbers below is settled. That leaves no calculated state at a charge of +3, +2, −1 and −2, though one there may be stable. It may lie far lower, so any formation energy below may be far too high, and any charge beyond those that were calculated is a guess. As the Fermi level rises through the gap, the defect's charge goes from +1 to 0. (+1/0) lies 0.72 eV above the valence-band top and 5.61 eV below the conduction-band bottom.", "At a charge of 0, it has 5 O at 1.79 to 1.91 Å, where Sb had 6 O at 2.19 to 2.55 Å (of which 1 O is now 3.55 Å away), and lies 0.9 Å off the site. At a charge of +1, with one unpaired electron and 38% of the atoms' spin on one Sb, it has 5 O at 1.81 to 1.91 Å, where Sb had 6 O at 2.19 to 2.55 Å (of which 3 O are now 3.12 to 3.51 Å away), and lies 1.1 Å off the site.", "Formation energy, not settled: 2.26 eV with the Fermi level in mid-gap (1.54 eV at the valence-band top and 2.26 eV at the conduction-band bottom), under the conditions of growth that favour the defect most, with chemical potentials, counted from the elements at 0 K, of −6.52 eV for Al and −0.64 eV for Sb, in equilibrium with solid P₂O₅ from the Materials Project and solid AlP₃O₉ from the Materials Project.", "At a charge of +1 the defect can capture an electron from the conduction-band bottom, which frees 5.61 eV. Its luminescence isn't settled, since its levels aren't, so these numbers are only for information. The atoms then rearrange, by 15.6 amu^½ Å in mass-weighted distance, and give 1.27 eV to phonons, so the emission peaks at 4.34 eV. Of that relaxation, 0.22 eV is the correction for the cell's size, mostly for the ions' polarisation beyond it. The motion and its forces are only those within the cell. An atom moves by 1.5 Å or more, so that distance is too long if a like site lies nearer. By the forces that set off that motion, the phonons' mean energy is 80 meV, and so the Huang–Rhys factor is 16. That makes the band 0.75 eV wide at half its height in the cold, and 0.79 eV at 300 K. The two states' parabolas cross 3.7 eV up, which is the classical barrier to capture without light. Any error in HSE06's gap passes into these energies.", "At a charge of +4, +3, +2, −1 and −2 at least one starting structure didn't settle, or rearranged the whole cell, and is left out.", "These further numbers aren't settled. States at a charge of +3, +2, −1 and −2 aren't counted, since the whole cell rearranged. If they are counted, then by r²SCAN's own states, at +3, +2, +1, 0, −1 and −2, (+2/0) lies 0.97 eV above the valence-band top, (0/−2) lies 2.40 eV below the conduction-band bottom, the uncounted state at a charge of +3 misses being stable by 0.06 eV and the uncounted state at a charge of −1 misses being stable by 0.93 eV. A carrier in a wide orbital is counted from its band edge there, and moves with it from r²SCAN to HSE06. The energy of so spread a hole depends on the cell. At its one k-point, the perfect crystal's highest filled level lies 0.04 eV below the valence-band top.", "The remaining notes are on the crystal's structure and ground state.", "The ground state's band edges weren't searched for again with spin–orbit coupling, so its gap with that may be too wide."], "on_the_method": {"known_error": "This sort of defect wasn't checked systematically, but donors' levels deeper than 0.1 eV were 0.4 eV from measured ones on average, and anion vacancies' 0.6 eV; formation energies were 0.5 eV off for Schottky and Frenkel pairs, nearly all in halides, and a like calculation of neutral oxygen vacancies was 0.8 eV off."}}, "run_times": {"this_property": ["Our DFT code, r²SCAN single point (80 atoms, 12 k-points): 10 s on 16 vCPUs (AMD EPYC).", "Our DFT code, HSE06 single point with band energies (80 atoms, 4 k-points, bands at 2 k-points): 5.6 min on 32 vCPUs (Intel Xeon).", "Our DFT code, r²SCAN single point with band energies (80 atoms, 24 k-points, bands at 4 k-points): 55 s on 16 vCPUs (Intel Xeon).", "Our DFT code, r²SCAN DFPT Γ-point phonons, permittivity and Born charges with their ground state (80 atoms, 12 k-points, further k-points of its own for the field's response): 4.3 min on 16 vCPUs (AMD EPYC).", "pydefect, finite-size charge corrections, 24 runs: 2 to 4 s each on 4 vCPUs (AMD EPYC), summing to 65 s.", "Its runs, timed or not, include those on the perfect crystal, and any on an element, but not those behind its hull of competing phases."]}}